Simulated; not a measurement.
{"series": "The resistance of the Σ79 (10 7 3)[-111] symmetric tilt boundary in cubic conductors", "what_changes": "the conductor, and with it any crystal structure and the boundary's lowest form, such as which element lies on its plane", "about": "These values are gathered from the members' own records, and the series may have further members that aren't given here. A pair of members is compared in the methods that have both. The methods disagree on it if two put it in opposite orders, each by more than any stated margin, and it's otherwise too close to tell if one is within that margin. Signs are counted likewise. A percentage is null where the mean size is within the margin. Agreement between methods doesn't show that they're right.", "quantities": [{"quantity": "the specific resistance at 300 K, in fΩ m²", "methods_and_checks": [{"for": ["Cu (fcc)", "Mo (bcc)"], "about": "Landauer transmission from plane-wave DFT, in r²SCAN, PBEsol and LAK (the meta-GGA of Lebeda, Aschebrock and Kümmel), across one flat, ordered boundary that r²SCAN relaxed from potentials' proposals. The resistance leaves out the perfect crystals' ballistic one. This method missed its lab check. As a share of what measured polycrystals show for each boundary crossed, which is itself uncertain by up to twofold, the median resistance of clean coincidence boundaries was about 90% in Al, 20% in Cu and 20% in Ni. Against less certain measurements it was about 50% in Au and 80% in Mo. Aluminium's coherent twin resisted 9 times as much as in its one measurement, in each of two programs. Earlier studies by this method missed too, as real boundaries in bulk metals resisted more than the calculated ones."}, {"for": ["W (bcc)"], "about": "Landauer transmission from plane-wave DFT, in r²SCAN, PBEsol, LAK (the meta-GGA of Lebeda, Aschebrock and Kümmel) and PBEsol+SOC (with spin–orbit coupling), across one flat, ordered boundary that r²SCAN relaxed from potentials' proposals. The resistance leaves out the perfect crystals' ballistic one. This method missed its lab check. As a share of what measured polycrystals show for each boundary crossed, which is itself uncertain by up to twofold, the median resistance of clean coincidence boundaries was about 90% in Al, 20% in Cu and 20% in Ni. Against less certain measurements it was about 50% in Au and 80% in Mo. Aluminium's coherent twin resisted 9 times as much as in its one measurement, in each of two programs. Earlier studies by this method missed too, as real boundaries in bulk metals resisted more than the calculated ones."}], "members": [{"member": "Cu (fcc)", "r²SCAN": 0.144, "PBEsol": 0.143, "LAK": 0.149}, {"member": "Mo (bcc)", "note": "In the transmission's longer slab r²SCAN leaves a force of 0.11 eV/Å on a relaxed atom.", "r²SCAN": 0.78, "PBEsol": 0.752, "LAK": 0.819}, {"member": "W (bcc)", "note": "In the transmission's longer slab r²SCAN leaves a force of 0.12 eV/Å on a relaxed atom.", "r²SCAN": 1.31, "PBEsol": 1.2, "LAK": 1.56, "PBEsol+SOC": 1.4}], "agreement": {"margin": 0.02, "all methods": {"on_each_member's_sign": {"agree": 3, "disagree": 0}, "on_each_pair's_order": {"agree": 3, "disagree": 0}}, "PBEsol against r²SCAN": {"on_each_member's_sign": {"agree": 3, "disagree": 0}, "on_each_pair's_order": {"agree": 3, "disagree": 0}, "mean_difference": -0.0463, "mean_absolute_difference_as_percent_of_the_mean_size": 6.2, "mean_absolute_difference_in_changes_between_members_as_percent_of_their_mean_size": 9.3}, "LAK against r²SCAN": {"on_each_member's_sign": {"agree": 3, "disagree": 0}, "on_each_pair's_order": {"agree": 3, "disagree": 0}, "mean_difference": 0.098, "mean_absolute_difference_as_percent_of_the_mean_size": 13.2, "mean_absolute_difference_in_changes_between_members_as_percent_of_their_mean_size": 21.0}}}]}